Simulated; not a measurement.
{"formula": "CaBi2Cu2O4Se2", "space_group": "I4/mmm", "property": "band gap", "method": {"name": "HSE06, without phonons or spin–orbit coupling, but for the values that name the coupling", "program": "dft", "known_error": "In our tests HSE06 closed several narrow gaps, of up to 0.3 eV, and an optical one of 0.75 eV. A zero can also be false where the real crystal has a lower symmetry."}, "notes": ["The calculation keeps the crystal's symmetry, so it could miss a gap that needs orbitals or charges to order, or atoms to pair.", "The remaining notes are on the crystal's structure and ground state.", "r²SCAN binds monovalent Cu in oxides too weakly against divalent Cu and the metal, by about 0.1 eV for each Cu atom in our test against measurement. So it makes Cu₂O unstable against CuO and Cu, though the real one is stable."], "values": {"band_gap_eV": 0.0, "band_gap_with_spin_orbit_eV": 0.0}, "structure": {"cell": {"a": 3.839, "c": 25.707}, "sites": [["Ca", "2a", 0, 0, 0], ["Bi", "4e", 0, 0, 0.4038], ["Cu", "4d", 0, 0.5, 0.25], ["O", "8g", 0, 0.5, 0.0571], ["Se", "4e", 0, 0, 0.1921]], "relaxed_in": "r²SCAN+rVV10", "starting_structure": "a calculated one from the Alexandria database"}, "ground_state": {"method": "r²SCAN+rVV10", "program": "dft", "energy_above_hull_meV_per_atom": 53, "band_gap_eV": 0.0, "band_gap_with_spin_orbit_eV": 0.0, "magnetic_order": "none"}, "notes_on_the_results": {"notes": ["When HSE06 is made self-consistent with spin–orbit coupling, there is still no gap."]}, "run_times": {"this_property": ["HSE06 single point with band energies (11 atoms, 147 k-points, bands at 7 k-points): 35 s on 16 vCPUs (AMD EPYC).", "HSE06 single point (11 atoms, 147 k-points): 32 s on 16 vCPUs (Intel Xeon).", "r²SCAN+SOC single point with band energies (11 atoms, 144 k-points, with a search for the band edges over many further k-points): 33 s on 16 vCPUs (AMD EPYC).", "HSE06+SOC single point with band energies (11 atoms, 147 k-points, bands at 2 k-points): 2.7 min on 32 vCPUs (AMD EPYC).", "r²SCAN single point, 2 runs (11 atoms): 6 s (49 k-points) and 18 s (484 k-points) on 4 vCPUs (AMD EPYC).", "r²SCAN single point with band energies (11 atoms, 256 k-points, bands at 119 k-points): 8 s on 16 vCPUs (AMD EPYC).", "Together these used 1.9 vCPU-hours."]}}